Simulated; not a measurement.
{"formula": "Cu4Zr7S16", "space_group": "R3m", "property": "point defect", "of": {"defect": "Nb on Zr's site", "site": ["Zr", "9b", 0.1616, 0.8384, 0.3891]}, "method": {"name": "r²SCAN supercell at one k-point, searched from several starting structures in PBEsol, corrected for its size, and set against HSE06's band edges", "program": "VASP 6.6.1, with our DFT code for the band edges and the permittivity, and pydefect 0.10.1 for the correction"}, "notes": ["Charges from +1 to −1 were calculated, in a supercell of 81 atoms whose images lie 12.7 Å apart. There, at one mean-value k-point, away from Γ, VASP relaxed 13 defect structures with PBEsol, and then, with r²SCAN, the best at each charge that the defect held. A relaxation stops, often at its first step in the second functional, once it is predicted to gain under 4 meV more in the first or 8 meV in the second, and that gain is counted. One that runs out of steps may have up to 50 meV left. The size correction (after Kumagai and Oba) uses a static permittivity of 18 to 30 by axis, from our DFT code's perturbation theory with r²SCAN. That functional gives this crystal a direct gap of only 0.46 eV, so the permittivity is a rough one, from a coarse k-mesh that avoids the points of high symmetry. Of three sites it is on the one that is lowest at a charge of +1, by 0.11 and 0.12 eV in PBEsol. Its other charges were started only there, and on another site its levels may differ.", "Where Nb has a partly filled d or f shell, its levels are less sure, since r²SCAN misplaces such a shell.", "Only the nearest neighbours are listed, so longer bonds may be left out.", "The remaining notes are on the crystal's structure and ground state.", "r²SCAN puts Cu's and Ag's filled d levels too high, so such a compound's gap is typically 0.6 to 1.1 eV too narrow, and can close."], "structure": {"cell": {"a": 7.424, "c": 35.788}, "sites": [["Cu", "3a", 0, 0, 0], ["Cu", "3a", 0, 0, 0.119], ["Cu", "3a", 0, 0, 0.2866], ["Cu", "3a", 0, 0, 0.6202], ["Zr", "3a", 0, 0, 0.8099], ["Zr", "9b", 0.1616, 0.8384, 0.3891], ["Zr", "9b", 0.1676, 0.8324, 0.8931], ["S", "3a", 0, 0, 0.1845], ["S", "3a", 0, 0, 0.4304], ["S", "3a", 0, 0, 0.6838], ["S", "3a", 0, 0, 0.9341], ["S", "9b", 0.1612, 0.8388, 0.7658], ["S", "9b", 0.1678, 0.8322, 0.2642], ["S", "9b", 0.1694, 0.8306, 0.0176], ["S", "9b", 0.1743, 0.8257, 0.5178]], "relaxed_in": "r²SCAN", "starting_structure": "a guess, made by putting other elements into another crystal's structure, and relaxing or resizing it with learned potentials"}, "values": {"host_band_gap_eV": 1.09, "stable_charges": [1, 0], "transition_levels": [{"charges": "+1/0", "above_valence_band_eV": 0.95, "below_conduction_band_eV": 0.14}], "formation_energy_with_fermi_level_at_valence_band_top_eV": {"+1": -0.12, "0": 0.83, "-1": 2.04}, "formation_energy_with_fermi_level_in_mid_gap_eV": 0.43, "growth_for_these_energies": {"favours_the_defect": "most", "chemical_potentials_from_elements_at_0_K_eV": {"Nb": -2.55, "Zr": -3.96}, "in_equilibrium_with": ["solid ZrS₂ from the Materials Project", "solid Cu₃NbS₄ from the Materials Project", "solid CuZr₄S₈ from the Materials Project"]}, "unpaired_electrons": {"+1": 0, "0": 1}}, "ground_state": {"method": "r²SCAN", "program": "our DFT code", "energy_above_hull_meV_per_atom": 0, "magnetic_order": "none"}, "notes_on_the_results": {"notes": ["Aligned by the mean electrostatic potential, HSE06's valence-band top lies 0.50 eV below r²SCAN's, and its conduction-band bottom 0.13 eV above r²SCAN's, whose gap is 0.46 eV with the supercell's settings. Unless it is said below, a deep level stays put while those edges move, so its depth changes by that edge's shift.", "No negative state was found to be stable in the gap (though the crossing (0/−1) lies only 0.11 eV inside the conduction band).", "At a charge of +1, it has 6 S at 2.38 to 2.61 Å, where Zr had 6 S at 2.50 to 2.65 Å. At a charge of 0, with one unpaired electron and 71% of the atoms' spin on one Nb, it has 6 S at 2.40 to 2.65 Å, where Zr had 6 S at 2.50 to 2.65 Å.", "With the Fermi level less than 0.12 eV above the valence-band top its energy is below zero, so it would form until it had pushed the Fermi level back."], "on_the_method": {"known_error": "Twenty donors' levels were 0.15 eV from measured ones on average, but the seven deeper than 0.1 eV were 0.4 off and the worst 1.4; formation energies were 0.5 eV off for Schottky and Frenkel pairs, nearly all in halides, and a like calculation of neutral oxygen vacancies was 0.8 eV off."}}, "run_times": {"this_property": ["Our DFT code, r²SCAN single point (27 atoms, 25 k-points): 12 s on 4 vCPUs (AMD EPYC).", "Our DFT code, HSE06 single point (27 atoms, 32 k-points): 97 s on 32 vCPUs (Intel Xeon).", "Our DFT code, r²SCAN single point with band energies (27 atoms, 32 k-points, bands at 4 k-points): 12 s on 4 vCPUs (AMD EPYC).", "Our DFT code, r²SCAN DFPT permittivity and Born charges with their ground state (27 atoms, 25 k-points): 15 min on 16 vCPUs (AMD EPYC).", "Our DFT code, r²SCAN DFPT Γ-point phonons with their ground state (27 atoms, 25 k-points): 4.1 h on 16 vCPUs (Intel Xeon).", "pydefect, finite-size charge corrections, 19 runs: 2 to 4 s each on 4 vCPUs (AMD EPYC), summing to 49 s.", "Its runs, timed or not, include those on the perfect crystal, and any on an element, but not those behind its hull of competing phases."]}}